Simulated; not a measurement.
{"reaction": "[Sb(OH)₃] + HSO₄⁻ + H₂O + H⁺ ⇌ [Sb(SO₄)(OH)(H₂O)₃]", "what": "Exchange of hydroxide, oxide or water for HSO₄⁻, and a proton, to give Sb(III) with 1 × sulfate, at a net charge of 0", "ligand": {"name": "sulfate", "as_a_neutral_molecule": "H₂SO₄", "SMILES_without_its_movable_protons,_and_with_its_donors_numbered": "[O-:1]S([O-:2])(=[O:3])=[O:4]"}, "about": "An equilibrium in water at 25 °C and infinite dilution, of the sort that decides what wet etches, cleans and polishes dissolve and keep in solution. A complex here has one central atom, and is given in its lowest form found, with whatever number of bound waters that has. Ions and ligands are crossed to fill series, so many of these species would really precipitate, polymerise or react further, or form too slowly to be seen, and none of that is considered.", "series": ["Exchange of hydroxide, oxide or water for HSO₄⁻, and a proton, to give M(III) with 1 × sulfate, at a net charge of 0", "Exchange of hydroxide, oxide or water for L, with a charge of −1, and a proton, to give Sb(III) with 1 × L, at a net charge of 0", "Exchange of hydroxide, oxide or water for HSO₄⁻, and a proton, to give Sb(III) with n × sulfate, at a net charge of 0", "Exchange of hydroxide, oxide or water for HSO₄⁻, and a proton, to give Sb(III) with 1 × sulfate, at a net charge of q"], "method": {"solvent": "There are two models of the water, both inside a continuum. The fuller one gives each solute 12 explicit outer waters, beyond any that are bound to its centre. The other has no outer waters. The continuum has no hydrogen bonds, and hydrates small or highly charged ions too weakly, so without outer waters a reaction that neutralises charge is often too favourable by many powers of ten.", "structures": "The learned potential OrbMol-v2, with a cheap continuum and corrections from DFT, searched the number of bound waters, the donors, the protons' places, the shape and the conformation. The lowest forms were then relaxed in B3LYP-D4 by PySCF, in C-PCM water with SMD's radii, with def2-SVP on H to F, def2-TZVP on heavier atoms (less the main groups' f functions), and diffuse functions on N, chalcogens and halogens. They were ranked by their free energy in ωB97M-V, the main method, less 8 kJ/mol for each bound water, which is our estimate of its gain from outer waters. The lowest was given outer waters, as were any close second and any likely form with one or two more bound waters, which may last only among outer ones. The lowest of those was then taken, by that method and the potential's vibrations, or by DFT's own where those were in doubt. It's used in every method. The model with no outer waters uses the form from which that cluster was begun, which needn't be its own lowest. Except under its clusters, a species is described below as it is with no outer waters.", "outer_waters": "The learned potential searched about 250 arrangements of the outer waters on that form, and B3LYP-D4 relaxed the whole of the likeliest cluster in which the solute keeps its protons and ligands. Its vibrations are from one-sided differences of DFT's forces, less the potential's estimate of their anharmonic error. A solute X has the chemical potential of X(H₂O)₁₂, less that of (H₂O)₁₂ at a twelfth of the liquid's concentration. One minimum so stands for the liquid's many arrangements. Bound waters may come off as it relaxes, which leaves more than 12 outer ones, and those further ones are subtracted at water's own chemical potential. The solute's conformation isn't searched again among the waters, so it may keep an inner hydrogen bond that they would really open. A free ligand, or an ion with only water's ligands, usually has the mean of two or three independent searches. Any CCSD(T) value with outer waters is ωB97M-V's, plus what CCSD(T) changes in the reaction without them, in which each proton is for this counted as H₃O⁺ less H₂O. There is none if a species has another form among the waters.", "free_energies": "All methods share the terms for nuclear motion: a rigid rotor with B3LYP-D4's unscaled harmonic vibrations, from differences of its forces, with Grimme's free-rotor entropy for modes under about 100 cm⁻¹. Small imaginary wavenumbers, which waters' nearly free turns often give, count as real. The terms include the spin's multiplicity and the symmetry number, which for a complex and its clusters is that of its donors on the nearest ideal polyhedron, halved if it's chiral and its ligand isn't. A linear complex has the whole molecule's, if that is larger. Other forms, conformers and orbital degeneracy aren't counted. Solutes are at 1 mol/L, and water is the pure liquid.", "energies": "Final energies are single points by PySCF, in the def2-TZVPD basis with density fitting, in SMD's continuum of water at 25 °C, with SMD18's radii for Br and I and at least 2 Å for each metal. Elements past Kr have def2's scalar-relativistic core potentials, and there is no other relativity, no spin–orbit coupling and no counterpoise correction. The second continuum is C-PCM, with 1.2 times the van der Waals radii (1.32 Å for H, and at least 2.4 Å for metals) and no surface tensions. The values in a vacuum are on the same structures. There most ions with two or more negative charges don't bind their last electrons, which only the basis holds in. CCSD(T) is a composite estimate of its basis limit in a vacuum, with ωB97M-V's solvation energy added: Hartree–Fock in quadruple zeta, MP2's correlation extrapolated from triple and quadruple zeta (both by PySCF), and Psi4's DLPNO-CCSD(T) less its local MP2 in triple zeta, with its normal cut-offs, but for a tight one on pairs and looser ones on triples. The bases are jun-cc-pV(n+d)Z for H, B to F and Al to Cl, cc-pwCVnZ for the d block, and aug-cc-pwCVnZ less its highest diffuse shell for the heavier p block, with core potentials from Cu on. The d block's outer cores and the heavier p block's d shells are correlated, and other cores are frozen. On 14 small reactions of ours, the local approximation was 0.014 eV (0.6% of their mean size) from canonical CCSD(T) on average, and at most 0.04 eV (3%), and bound every complex a little too weakly.", "water": "With outer waters, a water molecule's chemical potential is the step from (H₂O)₁₂ to (H₂O)₁₃, by the means of about 16 searches of each. Without them, it's that of one molecule in the continuum, at 55.34 mol/L.", "protons": "With outer waters, the proton's chemical potential is calculated, as the step from (H₂O)₁₂ to H⁺(H₂O)₁₂. Without them it isn't calculated: its hydration free energy is −1112.5 kJ/mol, which Tissandier and colleagues derived from measurements (as given by Kelly, Cramer and Truhlar, J. Phys. Chem. B 111, 408).", "properties": "Charges, spins and Wiberg's bond orders are of ωB97M-V's orbitals in SMD, in intrinsic atomic orbitals that are built on the free atoms' Hartree–Fock orbitals. The frontier levels are that calculation's too, where the lowest empty one is often a diffuse state, and the dipole is about the centre of mass.", "tests": "Of 464 species that were searched again with twice the starts, 13 came out over 14 kJ/mol lower with outer waters, which is 2.5 powers of ten in a constant, and 13 as much higher. The largest fall was 25 kJ/mol. Of 925 searches of outer waters on ions that had several, 1 ended over 25 kJ/mol above their middle one, or the lower of two. Such a stray is left out, but wouldn't be noticed in a complex with a ligand, which nearly always has only one. In 189 reactions with no outer waters, ωB97M-V/def2-QZVPPD was 2.9 kJ/mol from the main method on average (4.2% of their free energies' mean size). In 189 reactions with no outer waters, ωB97M-V by Psi4 was 0.9 kJ/mol from the main method on average (1.3% of their free energies' mean size).", "runs": "The runs below include those on rival forms, whose warnings needn't apply to the forms that are used."}, "results": [{"model": "with 12 outer waters", "equation": "[Sb(OH)₃] + HSO₄⁻ + H₂O + H⁺ ⇌ [Sb(SO₄)(OH)(H₂O)₃]", "known_error": "We found too few measured constants of this sort to check it. As a rough guide, this is the check of our binding constants. Against 553 binding constants that were measured, or follow from measured constants, ωB97M-V's values with 12 outer waters were 2.5 powers of ten off on average (50% of their mean size), with a mean error of +1.8.", "scatter": "Independent searches of one solute's outer waters scatter by about 6 kJ/mol, which here is a standard deviation of about 1.4 in the value.", "log₁₀ K of exchange": {"ωB97M-V": 1.0, "PBE0-D3(BJ)": -0.6, "r²SCAN-D4": -1.6}, "agreement": "The 3 methods differ in sign, and span 2.6, or 260% of ωB97M-V's value. They share the structures and the model of the water, whose errors aren't in that spread."}, {"model": "with no outer waters", "equation": "[Sb(OH)₃] + HSO₄⁻ + H⁺ ⇌ [Sb(SO₄)(OH)(H₂O)₂]", "known_error": "We found too few measured constants of this sort to check it. As a rough guide, this is the check of our binding constants. Against 553 binding constants that were measured, or follow from measured constants, ωB97M-V's values with no outer waters were 9.3 powers of ten off on average (185% of their mean size), with a mean error of +9.3.", "log₁₀ K of exchange": {"ωB97M-V": -5.0, "PBE0-D3(BJ)": -2.0, "r²SCAN-D4": -3.2, "LC-ωPBE-D3(BJ)": -2.7, "CCSD(T)": -4.7}, "agreement": "The 5 methods agree in sign, and span 3.0, or 60% of ωB97M-V's value. They share the structures and the model of the water, whose errors aren't in that spread.", "in_another_continuum": {"ωB97M-V in C-PCM": -6.9}}], "free_energy's_parts_kJ_per_mol": {"ωB97M-V energy in a vacuum": -1320.8, "ωB97M-V SMD solvation": 132.1, "the protons' cited hydration": 1112.5, "B3LYP-D4 nuclear motion, with spin and symmetry": 104.4, "total with no outer waters": 28.3, "ωB97M-V change to the model with outer waters": -33.8, "total with 12 outer waters": -5.5}, "species": [{"species": "[Sb(OH)₃]", "spin": "singlet", "coordination_number": 3, "shape": "trigonal pyramidal", "bonds_to_the_centre": [{"donor": "OH", "B3LYP-D4_lengths_Å": [2.009, 2.013, 2.023], "ωB97M-V_bond_orders": [0.71, 0.71, 0.69]}], "ωB97M-V_charges_e": {"Sb": 1.64, "OH, on average": -0.55}, "most_positive_proton": {"on": "O", "ωB97M-V_charge_e": 0.399, "B3LYP-D4_bond_length_Å": 0.972}, "ωB97M-V_levels_eV": {"highest filled": -9.893, "lowest empty": 0.822}, "ωB97M-V_dipole_D": 8.41, "ωB97M-V_SMD_solvation_energy_kJ_per_mol": -112.7, "CCSD_T1_diagnostic": 0.017, "B3LYP-D4_zero_point_energy_kJ_per_mol": 98.9, "B3LYP-D4_symmetric_stretch_of_the_bonds_to_the_centre_cm⁻¹": 568, "symmetry_number": 3, "searched": {"relaxations by the learned potential": 264, "constitutions ranked by DFT": 8, "forms that DFT began to relax": 7}, "other_forms": [{"form": "[Sb(OH)₃(H₂O)]", "spin": "singlet", "shape": "seesaw", "donors": {"OH": 3, "H₂O": 1}, "free_energy_above_it_with_no_outer_waters_kJ_per_mol": {"ωB97M-V": 10.8, "PBE0-D3(BJ)": 11.5, "r²SCAN-D4": 9.5, "LC-ωPBE-D3(BJ)": 12.9}}], "forms_compared_with_outer_waters": {"about": "Each is from its own search, and as DFT left it. Their free energies are by ωB97M-V and the learned potential's vibrations, and are unsure by about 10 kJ/mol. ", "forms": [{"form": "[Sb(OH)₃]", "spin": "singlet", "shape": "trigonal pyramidal", "donors": {"OH": 3}, "free_energy_kJ_per_mol": 0}, {"form": "[Sb(OH)₃(H₂O)]", "spin": "singlet", "shape": "seesaw", "donors": {"OH": 3, "H₂O": 1}, "free_energy_kJ_per_mol": 4}]}, "its_clusters_with_outer_waters": [{"hydrogen_bonds_given_to_the_outer_waters": 3, "hydrogen_bonds_taken_from_them": 4, "ωB97M-V_charge_on_them_e": -0.1, "B3LYP-D4_bonds_to_the_centre_Å": {"OH": [2.003, 2.014, 2.031]}, "ωB97M-V_chemical_potential_less_that_with_no_outer_waters_kJ_per_mol": 12.0}, {"hydrogen_bonds_given_to_the_outer_waters": 3, "hydrogen_bonds_taken_from_them": 4, "ωB97M-V_charge_on_them_e": -0.09, "B3LYP-D4_bonds_to_the_centre_Å": {"OH": [2.003, 2.004, 2.029]}, "ωB97M-V_chemical_potential_less_that_with_no_outer_waters_kJ_per_mol": 17.4}]}, {"species": "HSO₄⁻", "spin": "singlet", "the_ligands'_movable_protons_are_on": {"sulfuryl O": 1}, "most_positive_proton": {"on": "O", "ωB97M-V_charge_e": 0.426, "B3LYP-D4_bond_length_Å": 0.975}, "ωB97M-V_most_negative_donor's_charge_e": -1.05, "ωB97M-V_levels_eV": {"highest filled": -10.128, "lowest empty": 0.955}, "ωB97M-V_dipole_D": 4.09, "ωB97M-V_SMD_solvation_energy_kJ_per_mol": -285.1, "CCSD_T1_diagnostic": 0.0152, "B3LYP-D4_zero_point_energy_kJ_per_mol": 70.0, "symmetry_number": 1, "searched": {"relaxations by the learned potential": 176, "constitutions ranked by DFT": 1, "forms that DFT began to relax": 2}, "its_clusters_with_outer_waters": [{"hydrogen_bonds_given_to_the_outer_waters": 1, "hydrogen_bonds_taken_from_them": 7, "ωB97M-V_charge_on_them_e": -0.15, "ωB97M-V_chemical_potential_less_that_with_no_outer_waters_kJ_per_mol": 0.4}, {"hydrogen_bonds_given_to_the_outer_waters": 1, "hydrogen_bonds_taken_from_them": 5, "ωB97M-V_charge_on_them_e": -0.09, "ωB97M-V_chemical_potential_less_that_with_no_outer_waters_kJ_per_mol": -2.5}, {"hydrogen_bonds_given_to_the_outer_waters": 1, "hydrogen_bonds_taken_from_them": 6, "ωB97M-V_charge_on_them_e": -0.1, "ωB97M-V_chemical_potential_less_that_with_no_outer_waters_kJ_per_mol": -0.9}]}, {"species": "[Sb(SO₄)(OH)(H₂O)₂]", "spin": "singlet", "coordination_number": 4, "shape": "seesaw", "opposite_each_other": ["H₂O and sulfuryl O of SO₄"], "bonds_to_the_centre": [{"donor": "sulfuryl O of SO₄", "B3LYP-D4_lengths_Å": [2.142], "ωB97M-V_bond_orders": [0.5]}, {"donor": "OH", "B3LYP-D4_lengths_Å": [1.976], "ωB97M-V_bond_orders": [0.8]}, {"donor": "H₂O", "B3LYP-D4_lengths_Å": [2.201, 2.404], "ωB97M-V_bond_orders": [0.43, 0.26]}], "ωB97M-V_charges_e": {"Sb": 1.72, "SO₄": -1.49, "H₂O, on average": 0.15, "OH": -0.53}, "most_positive_proton": {"on": "O", "ωB97M-V_charge_e": 0.444, "B3LYP-D4_bond_length_Å": 0.975}, "ωB97M-V_levels_eV": {"highest filled": -10.306, "lowest empty": 0.353}, "ωB97M-V_dipole_D": 22.2, "ωB97M-V_SMD_solvation_energy_kJ_per_mol": -265.7, "CCSD_T1_diagnostic": 0.0163, "B3LYP-D4_zero_point_energy_kJ_per_mol": 210.7, "symmetry_number": 0.5, "searched": {"relaxations by the learned potential": 660, "constitutions ranked by DFT": 49, "forms that DFT began to relax": 19}, "other_forms": [{"form": "[Sb(HSO₄)(OH)₂(H₂O)]", "spin": "singlet", "shape": "seesaw", "donors": {"sulfuryl O of HSO₄": 1, "OH": 2, "H₂O": 1}, "the_ligands'_movable_protons_are_on": {"sulfuryl O": 1}, "free_energy_above_it_with_no_outer_waters_kJ_per_mol": {"ωB97M-V": -3.3, "PBE0-D3(BJ)": -2.6, "r²SCAN-D4": -3.7, "LC-ωPBE-D3(BJ)": -3.4}}, {"form": "[Sb(SO₄)(OH)(H₂O)]", "spin": "singlet", "shape": "seesaw", "donors": {"sulfuryl O of SO₄": 2, "H₂O": 1, "OH": 1}, "free_energy_above_it_with_no_outer_waters_kJ_per_mol": {"ωB97M-V": -5.1, "PBE0-D3(BJ)": -1.8, "r²SCAN-D4": -1.0, "LC-ωPBE-D3(BJ)": -4.7}}], "B3LYP-D4_harmonic_wavenumbers_cm⁻¹": "52 78 111 139 161 175 189 196 231 238 273 356 419 445 455 479 551 570 587 596 600 617 797 815 987 1027 1060 1111 1198 1568 1592 2820 3476 3721 3735 3801", "B3LYP-D4_atoms_Å": "Sb 0.000 0.000 0.000; O 1.211 -1.767 0.001; S 2.741 -1.868 -0.295; O 3.116 -3.262 -0.146; O 2.902 -1.384 -1.691; O 3.415 -0.972 0.655; O 0.890 0.192 -2.004; O 1.446 1.007 0.893; O -0.645 2.259 -0.511; H 0.063 2.826 -0.867; H 2.257 0.453 0.975; H 1.745 -0.362 -2.045; H 1.108 1.108 -2.258; H -1.376 2.313 -1.151", "forms_compared_with_outer_waters": {"about": "Each is from its own search, and as DFT left it. Their free energies are by ωB97M-V and the learned potential's vibrations, and are unsure by about 10 kJ/mol. ", "forms": [{"form": "[Sb(SO₄)(OH)(H₂O)₃]", "spin": "singlet", "shape": "square pyramidal", "donors": {"sulfuryl O of SO₄": 1, "H₂O": 3, "OH": 1}, "free_energy_kJ_per_mol": 0}, {"form": "[Sb(HSO₄)(OH)₂(H₂O)]", "spin": "singlet", "shape": "seesaw", "donors": {"sulfuryl O of HSO₄": 1, "OH": 2, "H₂O": 1}, "the_ligands'_movable_protons_are_on": {"sulfuryl O": 1}, "free_energy_kJ_per_mol": 16}, {"form": "[Sb(HSO₄)(OH)₂(H₂O)₂]", "spin": "singlet", "shape": "square pyramidal", "donors": {"sulfuryl O of HSO₄": 1, "OH": 2, "H₂O": 2}, "the_ligands'_movable_protons_are_on": {"sulfuryl O": 1}, "free_energy_kJ_per_mol": 35}]}, "its_clusters_with_outer_waters": [{"its_form_in_this_cluster": {"form": "[Sb(SO₄)(OH)(H₂O)₃]", "spin": "singlet", "shape": "square pyramidal", "donors": {"sulfuryl O of SO₄": 1, "H₂O": 3, "OH": 1}}, "hydrogen_bonds_given_to_the_outer_waters": 4, "hydrogen_bonds_taken_from_them": 6, "ωB97M-V_charge_on_them_e": 0.02, "B3LYP-D4_bonds_to_the_centre_Å": {"sulfuryl O of SO₄": [2.199], "OH": [2.008], "H₂O": [2.253, 2.374, 2.538]}, "ωB97M-V_chemical_potential_less_that_with_no_outer_waters_kJ_per_mol": -13.0}], "the_first_cluster's_B3LYP-D4_atoms_Å": "Sb 0.000 0.000 0.000; O 0.221 -2.187 -0.045; S 1.144 -3.062 -0.907; O 0.967 -4.443 -0.470; O 0.774 -2.849 -2.315; O 2.535 -2.585 -0.664; O -0.166 -0.309 -2.225; O 2.000 0.077 -0.167; O 0.235 2.250 -0.722; H 0.835 2.781 -0.120; H 2.377 -0.833 -0.193; H 0.181 -1.204 -2.480; H 0.337 0.396 -2.747; H 0.623 2.276 -1.632; O 1.146 1.699 -3.240; H 2.101 1.474 -3.128; H 1.022 2.090 -4.138; O 1.524 -4.519 2.355; H 1.282 -4.639 1.414; H 2.347 -3.972 2.309; O 3.565 0.877 -2.290; H 3.828 -0.026 -2.592; H 2.978 0.684 -1.520; O 1.780 3.600 0.985; H 2.162 4.411 0.615; H 2.549 2.993 1.137; O 4.070 -1.780 -2.850; H 4.985 -2.058 -2.691; H 3.561 -2.135 -2.087; O 5.572 1.943 -0.735; H 5.747 2.856 -1.008; H 4.914 1.600 -1.390; O 0.567 -0.366 2.446; H 0.205 -1.255 2.751; H 0.098 0.300 2.974; O -0.292 -2.726 3.282; H -1.145 -2.959 2.882; H 0.347 -3.410 2.943; O 3.714 -2.886 1.885; H 3.602 -2.009 2.326; H 3.379 -2.751 0.974; O 3.287 -0.447 3.132; H 2.320 -0.409 2.959; H 3.637 0.286 2.582; O 3.670 1.656 1.281; H 3.062 1.074 0.763; H 4.425 1.814 0.667; O 0.676 2.774 -5.711; H 0.849 3.728 -5.755; H 1.226 2.395 -6.417"}], "run_times": ["a search by a learned potential (OrbMol-v2, with a cheap continuum), with single points by B3LYP-D4 in C-PCM water in PySCF, 3 runs (3 to 10 atoms): 18 to 69 s each on 8 vCPUs (AMD EPYC).", "relaxation of the likeliest forms by B3LYP-D4 in C-PCM water, in PySCF, 4 runs (3 to 13 atoms): 17 to 179 s each on 4 vCPUs (AMD EPYC, Intel Xeon).", "a search by a learned potential (OrbMol-v2, with a cheap continuum), with single points and forces by B3LYP-D4 in C-PCM water in PySCF (13 atoms): 109 s on 8 vCPUs (AMD EPYC).", "vibrations by B3LYP-D4 in C-PCM water, in PySCF, 4 runs (3 to 10 atoms): 5 to 132 s each on 4 vCPUs (AMD EPYC).", "def2-TZVPD single points in PySCF, in four functionals in SMD water, and in ωB97M-V also in C-PCM and a vacuum, 15 runs (3 to 17 atoms): 11 to 505 s each on 4 vCPUs (AMD EPYC, Intel Xeon).", "a search for forms with more bound waters by a learned potential (OrbMol-v2, with a cheap continuum), with single points by B3LYP-D4 in C-PCM water in PySCF, 2 runs (13 to 17 atoms): 38 to 41 s each on 8 vCPUs (AMD EPYC, Intel Xeon).", "a search of outer waters by a learned potential (OrbMol-v2, with a cheap continuum), 10 runs (42 to 53 atoms): 442 to 1,139 s each on 32 vCPUs (AMD EPYC, Intel Xeon).", "relaxation with outer waters by B3LYP-D4 in C-PCM water, in PySCF, 10 runs (42 to 53 atoms): 337 to 1,270 s each on 16 vCPUs (AMD EPYC, Intel Xeon).", "def2-TZVPD single points in PySCF, in three functionals in SMD water, 9 runs (42 to 50 atoms): 428 to 1,184 s each on 16 vCPUs (AMD EPYC, Intel Xeon).", "vibrations with outer waters by B3LYP-D4 in C-PCM water, in PySCF, 7 runs (42 to 50 atoms): 1,261 to 1,597 s each on 32 vCPUs (AMD EPYC, Intel Xeon).", "a search by a learned potential (OrbMol-v2, with a cheap continuum), with single points by B3LYP-D4 in C-PCM water in PySCF (17 atoms): 153 s on 16 vCPUs (AMD EPYC).", "relaxation of the likeliest forms by B3LYP-D4 in C-PCM water, in PySCF, 3 runs (14 to 17 atoms): 416 to 520 s each on 8 vCPUs (AMD EPYC, Intel Xeon).", "a search by a learned potential (OrbMol-v2, with a cheap continuum), with single points and forces by B3LYP-D4 in C-PCM water in PySCF, 2 runs (17 atoms): 209 to 259 s each on 16 vCPUs (AMD EPYC, Intel Xeon).", "vibrations by B3LYP-D4 in C-PCM water, in PySCF, 3 runs (11 to 14 atoms): 135 to 191 s each on 16 vCPUs (AMD EPYC).", "def2-TZVPD single points in PySCF, in three functionals in SMD water (53 atoms): 733 s on 32 vCPUs (AMD EPYC)."]}